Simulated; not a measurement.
{"formula": "BaPdGe3", "space_group": "I4mm", "property": "shifts of the vibrations at Γ with pressure", "method": {"name": "harmonic modes at Γ, from force constants by perturbation theory in r²SCAN, in cells with 2% less and more volume, with the shape and atoms relaxed", "program": "The DFT code, with our own scripts for the modes and their slopes", "known_error": "In our only test on a metal, Sb, the slope was nearly twice the measured one, while in 14 insulators without moments, half of 62 measured slopes, all under 10 cm⁻¹ per GPa, were met within 0.4."}, "notes": ["A Grüneisen parameter is −d ln ν/d ln V, and a slope is that times the frequency over the bulk modulus, both at zero pressure and 0 K.", "In our tests, two codes' Grüneisen parameters differed by up to 0.15 for lines above 170 cm⁻¹, and mostly by up to 0.4 for those from 90 to 150, and none under 90 was compared. For a line near 90 cm⁻¹ that pressure softens fast, they were −5.9 and −4.4.", "In our tests on 20 non-magnetic metals in r²SCAN, 1.5 times the k-points along each axis changed the highest line's Grüneisen parameter by 3% or less in 18, and by 10 and 14% in the other two.", "The k-points can move a metal's low modes far: in our tests a denser mesh raised one by half in one metal, and made a large imaginary one real in another."], "caution": "Some of these results are doubtful; see the notes after them.", "values": {"highest_mode_slope_cm-1_per_GPa": 3.7, "highest_mode_gruneisen_parameter": 1.35, "least_gruneisen_parameter_of_modes_from_50_cm-1": 1.1, "modes": [{"frequency_cm-1": 100, "symmetry": "E", "allowed_in": "Raman and infrared", "gruneisen_parameter": 1.1, "slope_cm-1_per_GPa": 1.5, "kinetic_energy_and_motion": "Pd 40%, Ge 37%, Ba 22%"}, {"frequency_cm-1": 107, "symmetry": "E", "allowed_in": "Raman and infrared", "gruneisen_parameter": 2.2, "slope_cm-1_per_GPa": 3.2, "kinetic_energy_and_motion": "Ge 62%, Ba 38%"}, {"frequency_cm-1": 111, "symmetry": "A1", "allowed_in": "Raman and infrared", "gruneisen_parameter": 1.8, "slope_cm-1_per_GPa": 2.7, "kinetic_energy_and_motion": "Ba 63%, Pd 22%"}, {"frequency_cm-1": 143, "symmetry": "E", "allowed_in": "Raman and infrared", "gruneisen_parameter": 2.1, "slope_cm-1_per_GPa": 4.0, "kinetic_energy_and_motion": "Ge 89%"}, {"frequency_cm-1": 145, "symmetry": "B1", "allowed_in": "Raman", "gruneisen_parameter": 1.7, "slope_cm-1_per_GPa": 3.3, "kinetic_energy_and_motion": "Ge 100%"}, {"frequency_cm-1": 157, "symmetry": "A1", "allowed_in": "Raman and infrared", "gruneisen_parameter": 3.3, "slope_cm-1_per_GPa": 6.9, "kinetic_energy_and_motion": "Pd 52%, Ge 47%; stretches Pd–Ge"}, {"frequency_cm-1": 192, "symmetry": "E", "allowed_in": "Raman and infrared", "gruneisen_parameter": 1.97, "slope_cm-1_per_GPa": 5.1, "kinetic_energy_and_motion": "Ge 64%, Pd 36%; stretches Pd–Ge"}, {"frequency_cm-1": 204, "symmetry": "A1", "allowed_in": "Raman and infrared", "gruneisen_parameter": 1.35, "slope_cm-1_per_GPa": 3.7, "kinetic_energy_and_motion": "Ge 91%"}], "bulk_modulus_GPa": 74, "percent_change_of_axes_for_1_percent_of_volume": {"a": 0.31, "c": 0.37}}, "structure": {"cell": {"a": 4.574, "c": 10.424}, "sites": [["Ba", "2a", 0, 0, 0], ["Pd", "2a", 0, 0, 0.3529], ["Ge", "2a", 0, 0, 0.6038], ["Ge", "4b", 0, 0.5, 0.2465]], "relaxed_in": "r²SCAN", "starting_structure": "a calculated one from the Materials Project"}, "ground_state": {"method": "r²SCAN", "program": "dft", "energy_above_hull_meV_per_atom": 0, "magnetic_order": "none"}, "notes_on_the_results": {"notes": ["If it's really a metal, free electrons largely hide the infrared lines.", "A separate calculation of its harmonic spectrum, by frozen waves, found no imaginary mode at its own wavevectors."]}, "run_times": {"this_property": ["r²SCAN relaxation in a fixed cell, 4 runs (5 atoms, 864 k-points): from 9 s (2 steps) to 12 s (3 steps) on 16 vCPUs (AMD EPYC), summing to 43 s.", "r²SCAN relaxation in a fixed cell (5 atoms, 864 k-points, 3 steps): 22 s on 4 vCPUs (AMD EPYC).", "r²SCAN DFPT Γ-point phonons with their ground state, 3 runs (5 atoms, 864 k-points): 5.0 to 5.3 min each on 16 vCPUs (AMD EPYC), summing to 15 min.", "Together these used 4.3 vCPU-hours."]}}